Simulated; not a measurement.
{"formula": "Rb3BaPu2O9", "space_group": "Cm", "property": "magnetic ground state among collinear orders", "method": {"name": "r²SCAN+U (U = 1 eV on Pu)", "program": "dft", "known_error": "Our tests don't give its error for the magnetic order of a compound of Np or Pu, and it can choose the wrong order, or give one to a crystal that really has none."}, "notes": ["The moments are spins alone, and a site's is that within a sphere whose radius is about 0.4 of its atom's shortest bond.", "A label such as Pu2 counts that element's sites, in the structure's order.", "The values with spin–orbit coupling rest on a further run, with no atom moved and the spins started along c. All the others leave it out. A small change in an actinide's spin doesn't show that the coupling matters little.", "The moments on plutonium are the spins alone, without the orbital moment, which opposes the spin and is usually as large or larger. The real moments on plutonium, and their order, may be quite different, or they may vanish.", "With spin–orbit coupling a gap in r²SCAN+U is usually too narrow, so it needn't be nearer the real one than the gap without.", "With a U, an order of the f orbitals can distort a crystal far more than it really does."], "caution": "Some of these results are doubtful; see the notes after them.", "values": {"magnetic_order": "ferrimagnetic", "kind_of_order_is_decided_in_this_method": true, "net_moment_μB_per_formula_unit": 1.0, "magnetisation_T": 0.044, "site_moments_μB": {"Pu2": -1.26, "Pu1": 2.11, "O2": 0.04, "O3": 0.09, "O1": -0.09, "O4": 0.1, "O6": -0.13}, "with_spin_orbit": {"sizes_of_spin_moments_μB": {"Pu": {"from": 1.15, "to": 1.92}}, "net_spin_moment_μB_per_formula_unit": 0.92}, "without_it_on_the_same_k_points": {"sizes_of_spin_moments_μB": {"Pu": {"from": 1.26, "to": 2.11}}, "net_spin_moment_μB_per_formula_unit": 1.0}, "list_of_orders": [{"order": "the ground state's order (spins opposed in all of the Pu1–Pu2 pairs at 4.30 Å, all at 4.38 Å, all at 6.53 Å and all at 6.59 Å)", "energy_meV_per_magnetic_atom": -33}, {"order": "spins opposed in all of the Pu1–Pu2 pairs at 4.30 Å, all at 4.38 Å, none at 6.53 Å and none at 6.59 Å", "energy_meV_per_magnetic_atom": -31}, {"order": "spins opposed in all of the Pu1–Pu2 pairs at 4.30 Å, none at 4.38 Å, none at 6.53 Å and all at 6.59 Å", "energy_meV_per_magnetic_atom": -28}, {"order": "spins opposed in all of the Pu1–Pu2 pairs at 4.30 Å, none at 4.38 Å, all at 6.53 Å and none at 6.59 Å", "energy_meV_per_magnetic_atom": -26}, {"order": "parallel spins", "energy_meV_per_magnetic_atom": 0}]}, "structure": {"cell": {"a": 10.928, "b": 6.236, "c": 7.819, "beta": 90}, "sites": [["Rb", "2a", 0, 0, 0], ["Rb", "2a", 0.3315, 0, 0.3371], ["Rb", "2a", 0.6647, 0, 0.6695], ["Ba", "2a", 0.9993, 0, 0.5031], ["Pu", "2a", 0.3294, 0, 0.8495], ["Pu", "2a", 0.6665, 0, 0.1515], ["O", "2a", 0.1781, 0, 0.7079], ["O", "2a", 0.5218, 0, 0.0007], ["O", "2a", 0.8057, 0, 0.2994], ["O", "4b", 0.0899, 0.2792, 0.2942], ["O", "4b", 0.2532, 0.2484, 0.007], ["O", "4b", 0.4032, 0.2183, 0.7032]], "relaxed_in": "r²SCAN+U (U = 1 eV on Pu)", "starting_structure": "a calculated one from the Alexandria database"}, "ground_state": {"method": "r²SCAN+U", "program": "dft", "energy_above_hull_meV_per_atom": 71}, "notes_on_the_results": {"notes": ["By their coarse meshes of k-points, the list's energies can be several meV off.", "The crystal's relaxation began in space group P-3m1 with 15 atoms in the primitive cell, and didn't keep that symmetry.", "Spins are opposed in all of the Pu1–Pu2 pairs at 4.30 Å and in all at 4.38 Å. The pairs that O bridges at over 140° are Pu–O–Pu at 4.30 Å (176°) and 4.38 Å (173°), all opposed.", "This is the lowest state found from 13 collinear starts. The list's distances and energies, per Pu, are from rougher runs with fewer k-points, on the structure relaxed from parallel spins. With the two compared states relaxed and with the full k-points, this state lies 33 meV per Pu below parallel spins. The list leaves out further states, from −19.2 up.", "The electrons with a U may settle in several states, and this is the lowest that a search found in this cell. The orbitals with a U have less symmetry than the starting structure, and the atoms were free to follow. A run that starts from free atoms' orbitals, with high parallel spins, ends instead in a metal. That lies 13 meV per atom above the lowest state that a search of the orbitals finds, with both on a starting guess that a learned potential had relaxed and DFT hadn't."]}}